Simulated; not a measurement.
{"formula": "Ca2Pd3Ge", "space_group": "R-3m", "property": "shifts of the vibrations at Γ with pressure", "method": {"name": "harmonic modes at Γ, from force constants by perturbation theory in r²SCAN, in cells with 2% less and more volume, with the shape and atoms relaxed", "program": "The DFT code, with our own scripts for the modes and their slopes", "known_error": "In our only test on a metal, Sb, the slope was nearly twice the measured one, while in 14 insulators without moments, half of 62 measured slopes, all under 10 cm⁻¹ per GPa, were met within 0.4."}, "notes": ["A Grüneisen parameter is −d ln ν/d ln V, and a slope is that times the frequency over the bulk modulus, both at zero pressure and 0 K.", "In our tests, two codes' Grüneisen parameters differed by up to 0.15 for lines above 170 cm⁻¹, and mostly by up to 0.4 for those from 90 to 150, and none under 90 was compared. For a line near 90 cm⁻¹ that pressure softens fast, they were −5.9 and −4.4.", "In our tests on 20 non-magnetic metals in r²SCAN, 1.5 times the k-points along each axis changed the highest line's Grüneisen parameter by 3% or less in 18, and by 10 and 14% in the other two.", "The k-points can move a metal's low modes far: in our tests a denser mesh raised one by half in one metal, and made a large imaginary one real in another."], "caution": "Some of these results are doubtful; see the notes after them.", "structure": {"cell": {"a": 5.614, "c": 12.318}, "sites": [["Ca", "6c", 0, 0, 0.3716], ["Pd", "9d", 0.5, 0, 0.5], ["Ge", "3a", 0, 0, 0]], "relaxed_in": "r²SCAN", "starting_structure": "a calculated one from the Materials Project"}, "values": {"highest_mode_slope_cm-1_per_GPa": 6.3, "highest_mode_gruneisen_parameter": 2.63, "least_gruneisen_parameter_of_modes_from_50_cm-1": 0.9, "modes": [{"frequency_cm-1": 77, "symmetry": "A1u", "allowed_in": "neither Raman nor infrared", "gruneisen_parameter": 0.9, "slope_cm-1_per_GPa": 0.7, "kinetic_energy_and_motion": "Pd 100%"}, {"frequency_cm-1": 103, "symmetry": "Eu", "allowed_in": "infrared", "gruneisen_parameter": 1.7, "slope_cm-1_per_GPa": 1.7, "kinetic_energy_and_motion": "Pd 88%"}, {"frequency_cm-1": 114, "symmetry": "Eu", "allowed_in": "infrared", "gruneisen_parameter": 2.4, "slope_cm-1_per_GPa": 2.7, "kinetic_energy_and_motion": "Ca 41%, Pd 34%, Ge 25%"}, {"frequency_cm-1": 118, "symmetry": "A2u", "allowed_in": "infrared", "gruneisen_parameter": 2.7, "slope_cm-1_per_GPa": 3.3, "kinetic_energy_and_motion": "Ge 43%, Ca 39%, Pd 18%; stretches Pd–Ge"}, {"frequency_cm-1": 141, "symmetry": "Eu", "allowed_in": "infrared", "gruneisen_parameter": 2.2, "slope_cm-1_per_GPa": 3.1, "kinetic_energy_and_motion": "Pd 72%, Ca 17%"}, {"frequency_cm-1": 176, "symmetry": "A2u", "allowed_in": "infrared", "gruneisen_parameter": 2.32, "slope_cm-1_per_GPa": 4.2, "kinetic_energy_and_motion": "Ca 44%, Pd 40%, Ge 15%; stretches Pd–Ge"}, {"frequency_cm-1": 178, "symmetry": "Eu", "allowed_in": "infrared", "gruneisen_parameter": 2.56, "slope_cm-1_per_GPa": 4.6, "kinetic_energy_and_motion": "Ge 43%, Pd 38%, Ca 19%; stretches Pd–Ge"}, {"frequency_cm-1": 197, "symmetry": "Eg", "allowed_in": "Raman", "gruneisen_parameter": 1.29, "slope_cm-1_per_GPa": 2.6, "kinetic_energy_and_motion": "Ca 100%"}, {"frequency_cm-1": 221, "symmetry": "A1g", "allowed_in": "Raman", "gruneisen_parameter": 1.16, "slope_cm-1_per_GPa": 2.6, "kinetic_energy_and_motion": "Ca 100%"}, {"frequency_cm-1": 238, "symmetry": "A2u", "allowed_in": "infrared", "gruneisen_parameter": 2.63, "slope_cm-1_per_GPa": 6.3, "kinetic_energy_and_motion": "Pd 74%, Ge 26%; stretches Pd–Ge"}], "bulk_modulus_GPa": 99, "percent_change_of_axes_for_1_percent_of_volume": {"a": 0.36, "c": 0.27}}, "ground_state": {"method": "r²SCAN", "program": "dft", "energy_above_hull_meV_per_atom": 0, "magnetic_order": "none"}, "notes_on_the_results": {"notes": ["If it's really a metal, free electrons largely hide the infrared lines.", "A separate calculation of its harmonic spectrum, by frozen waves, found no imaginary mode at its own wavevectors."]}, "run_times": {"this_property": ["r²SCAN relaxation in a fixed cell, 5 runs (6 atoms, 784 k-points): from 8 s (3 steps) to 10 s (1 step) on 16 vCPUs (AMD EPYC), summing to 44 s.", "r²SCAN DFPT Γ-point phonons with their ground state, 3 runs (6 atoms, 784 k-points): 4.6 to 6.9 min each on 16 vCPUs (AMD EPYC), summing to 18 min.", "Together these used 4.9 vCPU-hours."]}}